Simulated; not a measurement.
{"formula": "CsHfPS5", "space_group": "P-1", "property": "spin–orbit splittings at the band edges", "method": {"name": "r²SCAN with spin–orbit coupling", "program": "dft", "known_error": "In our tests on 11 semiconductors with no atom heavier than tellurium, r²SCAN's split-off energies were typically 5% under the measured ones (in Carrier and Wei, arXiv:cond-mat/0403409), while its gaps are usually too narrow, and its spin splittings have had only one test against measurement (Sakano et al., arXiv:1205.3005)."}, "notes": ["The bands, and so the gap, were made self-consistent with spin–orbit coupling, with no atom moved.", "The crystal has an inversion, which with time reversal keeps every level twofold, so no band's spins are split.", "Coordinates of k are in the reciprocal axes of the conventional cell.", "The remaining notes are on the crystal's structure and ground state.", "The gap in r²SCAN+rVV10 is typically 20 to 30% too narrow, by our tests."], "caution": "The crystal's structure or ground state is in some doubt; see the notes after the results.", "structure": {"cell": {"a": 6.652, "b": 7.446, "c": 9.2, "alpha": 104.35, "beta": 98.03, "gamma": 91.83}, "sites": [["Cs", "2i", 0.238, 0.1717, 0.4891], ["Hf", "2i", -0.0013, 0.2265, 0.0014], ["P", "2i", 0.218, 0.5903, 0.2697], ["S", "2i", 0.0921, 0.4484, 0.8251], ["S", "2i", 0.1617, 0.9647, 0.8624], ["S", "2i", 0.2581, 0.6652, 0.4937], ["S", "2i", 0.3335, 0.3423, 0.1752], ["S", "2i", 0.3358, 0.7871, 0.1755]], "relaxed_in": "r²SCAN+rVV10", "starting_structure": "a guess, made by putting other elements into another crystal's structure, and relaxing or resizing it with learned potentials"}, "values": {"r²SCAN_gap_without_the_coupling_eV": 2.34, "r²SCAN_gap_with_the_coupling_eV": 2.34, "valence_top_at": "zone-boundary point k = (0, 0.5, −0.5)", "conduction_bottom_at": "zone-boundary point k = (0, 0, 0.5)", "valence_spin_splitting_meV": 0, "valence_spin_splitting_coefficient_α_eV_Å": 0, "conduction_spin_splitting_meV": 0, "conduction_spin_splitting_coefficient_α_eV_Å": 0}, "ground_state": {"method": "r²SCAN+rVV10", "program": "dft", "energy_above_hull_meV_per_atom": 0, "magnetic_order": "none"}, "notes_on_the_results": {"notes": ["Without the coupling, neither edge is a threefold level that lies clear of the other bands, so no split-off energy is given.", "The remaining notes are on the crystal's structure and ground state.", "The crystal's relaxation moved far from the starting structure."]}, "run_times": {"this_property": ["r²SCAN single point (16 atoms, 24 k-points): 21 s on 4 vCPUs (Intel Xeon).", "r²SCAN single point (16 atoms, 96 k-points): 19 s on 16 vCPUs (Intel Xeon).", "r²SCAN single point with band energies, 2 runs (16 atoms, 24 k-points): 13 s (bands at 29 k-points) and 29 s (bands at 105 k-points) on 16 vCPUs (Intel Xeon).", "r²SCAN single point with band energies (16 atoms, 24 k-points, bands at 15 k-points): 33 s on 4 vCPUs (Intel Xeon).", "r²SCAN+SOC single point with band energies (16 atoms, 24 k-points, with a search for the band edges over many further k-points): 29 s on 16 vCPUs (Intel Xeon).", "Together these used 28 vCPU-minutes."]}}